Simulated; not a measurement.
{"formula": "BaRh3Si2", "space_group": "P6/mmm", "property": "optical response and colour of a metal", "method": {"name": "r²SCAN", "program": "dft", "known_error": "In our tests on 21 metals, its reflectance near 633 nm missed the measured one by 4 percentage points in the median, but by 19 to 28 in copper, TiN and AuAl₂, and in an earlier test by 38 in VN."}, "notes": ["The spectrum is that of independent particles, without local fields or spin–orbit coupling. The free electrons' damping isn't calculated, but taken as 0.1 eV. The transitions between bands are smeared by 0.1 eV, and their lifetimes, which would smooth peaks and dips, are left out.", "A reflectance is a flat surface's at normal incidence, and the colour is that of its mirror reflection in daylight. They and ε are means over polarisations. The film is free-standing and has that mean ε, and the sunlight is AM1.5G. The sphere is far smaller than the wavelength, and a value for a range is a mean over photon energy.", "The lowest plasmon is taken as the first energy at which ε₁ rises through zero with an ε₂ under 2, or under 5 if that zero is sharp. The strongest peak of energy loss can lie far higher. Over 8 eV ε₁ often grazes zero, so the plasmon can be many eV wide, and another zero could have counted. Its energy hasn't been tested against measurement."], "structure": {"cell": {"a": 5.852, "c": 3.511}, "sites": [["Ba", "1a", 0, 0, 0], ["Rh", "3g", 0.5, 0, 0.5], ["Si", "2c", "1/3", "2/3", 0]], "relaxed_in": "r²SCAN", "starting_structure": "a calculated one from the Alexandria database"}, "values": {"unscreened_plasma_energy_of_free_electrons_eV": 4.28, "least_unscreened_plasma_energy_over_polarisations_eV": 2.37, "polarisation_of_plasmon_and_onset": "along c", "lowest_plasmon_eV": 12.07, "interband_onset_eV": null, "reflectance_percent": {"450 nm": 48, "550 nm": 58, "633 nm": 58, "650 nm": 57}, "permittivity_at_633_nm": {"ε1": -3.3, "ε2": 18}, "interband_ε2": {"0.5 eV": 82, "0.75 eV": 24, "1 eV": 17, "1.25 eV": 16, "1.5 eV": 14, "2 eV": 17, "3 eV": 8.4, "5 eV": 5.9}, "plasmonic_quality_−ε1/ε2_at_633_nm": 0.18, "colour_CIELAB": {"L*": 80, "a*": -4, "b*": 9, "C*": 10}, "sunlight_absorbed_by_an_opaque_piece_percent": 43, "daylight_through_a_10_nm_film_percent": 29, "width_of_hyperbolic_range_eV": 0.0, "absorption_of_a_small_sphere_in_water_um2_per_um3": {"400 to 700 nm": 22, "700 to 1350 nm": 5.6}, "mean_interband_ε2_from_800_to_2500_nm": 24}, "ground_state": {"method": "r²SCAN", "program": "dft", "energy_above_hull_meV_per_atom": 20, "magnetic_order": "none"}, "notes_on_the_results": {"notes": ["The free electrons' plasma energy is 4.28 eV (2.4 across c and 6.6 along c). The plasmon is given for light polarised along c, where the crystal conducts best. That polarisation's ε₁ first rises through zero at 3.57 eV, but with an ε₂ of 4.6 that is too damped to count as a plasmon. With such a loss a zero counts only if its width is under a fifth of its energy, and this one's width is 0.97 eV. The lowest zero that is sharp, or has little loss, is the plasmon at 12.07 eV.", "Up to 8 eV, the mean ε₂ of the transitions between bands has local peaks of 22 at 1.8 eV and 7.8 at 7.0 eV. For light polarised along c, the ε₂ of the transitions between bands is already over 1 at 0.3 eV, the lowest energy that is looked at, so no onset is given. A clear window, in which it stays under 1 just above the plasmon, is looked for only where the plasmon lies under 5 eV.", "At 633 nm, by axis, ε is 4.8 + 19i across c and −19 + 17i along c. Depending on the polarisation, it reflects 49% across c and 77% along c, a contrast of 28 points.", "Between 0.5 and 5 eV, a small sphere of it in water absorbs with its most prominent peak at 4.21 eV, where its cross-section for each volume is 50 μm² per μm³ and ε is 0.38 + 6.8i for the polarisation that absorbs most. The sphere's plasmon needs ε₁ near −3.5 and a small ε₂.", "From 0.77 eV to 2.39 eV, ε₁ is negative for one polarisation and positive for another, and that is the widest of several such stretches. But to count as hyperbolic it has to be larger in size than ε₂ in both, and no such range is 0.05 eV wide. Within that stretch it comes nearest at 1.54 eV, where ε is 7.8 + 16i across c and −7.0 + 13i along c.", "The remaining notes are on the crystal's structure and ground state.", "The crystal lies 20 meV per atom above another structure of this formula, one built by analogy with a form of LaRh₃Si₂, in space group Imma."]}, "run_times": {"this_property": ["r²SCAN single point with independent-particle optics (6 atoms, 768 k-points, 88 bands, k·p interpolation between the k-points): 44 s on 4 vCPUs (AMD EPYC)."]}}